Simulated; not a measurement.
{"formula": "HgCrTeO6", "space_group": "C2/c", "property": "Bader charges", "method": {"name": "r²SCAN, with Bader's analysis of the density", "program": "our DFT code", "known_error": "In our tests on over 100 crystals, our DFT code's and VASP's mean charges of an element differed by 0.01 e in the median, and by about 0.3 e at most, in perchlorates, where our DFT code's match a calculation with all the electrons."}, "notes": ["A Bader charge is not an oxidation state: in a salt it's usually smaller, and in an alloy it also counts how the atoms share the space.", "Our own script averages the atoms' charges, and gives any maximum of the density on a bond between two like atoms of a non-metal or metalloid to those atoms.", "The values leave out spin–orbit coupling.", "The remaining notes are on the crystal's structure and ground state.", "r²SCAN can choose the wrong magnetic order, or give one to a crystal that really has none."], "caution": "The crystal's structure or ground state is in some doubt; see the notes after the results.", "values": {"mean_charges_e": {"Hg": 1.21, "Cr": 2.06, "Te": 3.39, "O": -1.11}, "mean_basin_volumes_Å3": {"Hg": 19.7, "Cr": 6.9, "Te": 8.7, "O": 13.6}}, "structure": {"cell": {"a": 5.089, "b": 9.047, "c": 10.217, "beta": 96.16}, "sites": [["Hg", "4a", 0, 0, 0], ["Cr", "4e", 0, 0.3021, 0.25], ["Te", "4e", 0, 0.6217, 0.25], ["O", "8f", 0.1047, 0.4563, 0.1472], ["O", "8f", 0.1695, 0.1478, 0.1387], ["O", "8f", 0.1841, 0.2411, 0.6489]], "relaxed_in": "r²SCAN", "starting_structure": "a calculated one from the Open Quantum Materials Database"}, "ground_state": {"method": "r²SCAN", "program": "our DFT code", "energy_above_hull_meV_per_atom": 12, "magnetic_order": "antiferromagnetic"}, "notes_on_the_results": {"notes": ["The remaining notes are on the crystal's structure and ground state.", "The crystal's relaxation moved far from the starting structure.", "Without a U, the gap in r²SCAN of a compound with moments on an open d shell can be several times too narrow."]}, "run_times": {"this_property": ["Our DFT code, r²SCAN single point with Bader charges (36 atoms, 90 k-points, spin-polarised): 1.7 min on 16 vCPUs (Intel Xeon)."]}}